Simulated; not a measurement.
{"formula": "ZrAuGa", "space_group": "P-6m2", "property": "relaxed structure and formation energy", "method": {"name": "r²SCAN", "program": "our DFT code", "known_error": "On alloys and other crystals with few anions or none in our tests, it missed measured formation enthalpies by 0.05 eV per atom and volumes by 1.5% on average."}, "notes": ["A learned potential took the relaxation's first steps, and DFT finished it. No distortion of lower symmetry was looked for, except any that an order of spins or orbitals brings, so the crystal may be unstable against one.", "The values with spin–orbit coupling rest on a further run, with no atom moved. All the others leave it out. In our tests on six compounds, our DFT code and VASP differed by 0.01 eV per atom on average in the coupling's effect on the formation energy.", "The hull is built from a list of measured and predicted phases of these elements, in the same method. Most of those were relaxed by a learned potential and then loosely by DFT, which in a few left the potential's cell as it was.", "In our tests the cohesive energies of 22 transition metals missed by 0.4 eV per atom on average, and a compound carries its elements' errors in proportion.", "The states at the Fermi level are averaged over about 0.1 eV.", "A label such as Zr1 counts that element's sites, in the structure's order.", "The formation energy is relative to ω-Zr (lower in r²SCAN than its usual form), fcc Au and α-Ga."], "caution": "Some of these results are doubtful; see the notes after them.", "values": {"formation_energy_eV_per_atom": -0.68, "energy_above_hull_meV_per_atom": 0, "cohesive_energy_eV_per_atom": 4.66, "band_gap_eV": 0.0, "states_at_fermi_level_per_eV_per_atom": 0.3, "unenhanced_sommerfeld_coefficient_mJ_per_K2_per_mol_of_atoms": 0.71, "density_g_per_cm3": 10.7, "volume_Å3_per_atom": 18.51, "magnetic_order": "none", "formation_energy_with_spin_orbit_eV_per_atom": -0.713, "band_gap_with_spin_orbit_eV": 0.0, "states_at_fermi_level_with_spin_orbit_per_eV_per_atom": 0.31, "dimensions_of_bonding": 3, "is_polar": false, "nearest_neighbours_Å": {"Au–Ga": 2.56, "Zr–Au": 2.89, "Zr–Ga": 2.89}, "neighbours": {"Zr1": "6 Au at 2.89 Å, 6 Ga at 3.18 Å and 2 Zr at 3.40 Å", "Zr2": "6 Ga at 2.89 Å, 6 Au at 3.18 Å and 2 Zr at 3.40 Å", "Au": "3 Ga at 2.56 Å, 1 Au at 2.88 Å and 6 Zr (3 at 2.89 and 3 at 3.18 Å)", "Ga": "3 Au at 2.56 Å, 1 Ga at 2.87 Å and 6 Zr (3 at 2.89 and 3 at 3.18 Å)"}, "lowest_mixture_of_other_formulas": [{"formula": "Zr2AuGa3", "space_group": "Cm", "share_of_atoms": 0.667, "formation_energy_eV_per_atom": -0.645, "structure_is_by_analogy": true}, {"formula": "ZrAu2", "space_group": "I4/mmm", "share_of_atoms": 0.333, "formation_energy_eV_per_atom": -0.637, "structure_is_from": "the Materials Project"}], "energy_above_that_mixture_meV_per_atom": -38}, "structure": {"cell": {"a": 4.344, "c": 6.796}, "sites": [["Zr", "1a", 0, 0, 0], ["Zr", "1b", 0, 0, 0.5], ["Au", "2h", "1/3", "2/3", 0.2119], ["Ga", "2i", "2/3", "1/3", 0.2888]], "relaxed_in": "r²SCAN", "before_relaxation": {"source": "a calculated one from the Materials Project", "space_group": "P-6m2", "cell": {"a": 4.342, "c": 6.807}, "sites": [["Zr", "1a", 0, 0, 0], ["Zr", "1b", 0, 0, 0.5], ["Au", "2h", "1/3", "2/3", 0.2114], ["Ga", "2i", "2/3", "1/3", 0.2885]]}}, "notes_on_the_results": {"notes": ["Learned potentials relaxed some other structures of this formula and put them higher, and DFT didn't calculate them, so one may still be lower. The nearest are in space groups F-43m and P6_3/mmc, and are estimated to lie about 45 and 45 meV per atom higher.", "The relaxed crystal is itself among the listed phases, one from the Materials Project, and the Materials Project or the COD lists a sample in its space group.", "No lower state came from starting with parallel spins."]}, "run_times": {"relaxation_and_ground_state": ["Our DFT code, r²SCAN single point, 5 runs (6 atoms): from 6 s (384 k-points, light settings) to 33 s (384 k-points, spin-polarised, light settings) on 4 vCPUs, summing to 98 s.", "Our DFT code, r²SCAN relaxation (6 atoms, 486 k-points, 7 steps): 52 s on 4 vCPUs (AMD EPYC).", "Our DFT code, r²SCAN single point with band energies (6 atoms, 486 k-points, bands at 174 k-points): 35 s on 4 vCPUs (Intel Xeon).", "Our DFT code, r²SCAN single point with density of states (6 atoms, 245 k-points, 1,960-point k-mesh for the density of states): 31 s on 4 vCPUs (Intel Xeon).", "Our DFT code, r²SCAN+SOC single point with density of states (6 atoms, 245 k-points, 1,960-point k-mesh for the density of states): 58 s on 16 vCPUs (Intel Xeon).", "Together these used 30 vCPU-minutes."]}}